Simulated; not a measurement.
{"formula": "VPO4", "space_group": "Cmcm", "property": "band gap", "method": {"name": "HSE06, without phonons or spin–orbit coupling", "program": "dft", "known_error": "In our tests on seven magnetic oxides of Ti or V, HSE06's gap was 0.9 to 2.2 eV wider than the measured one."}, "notes": ["Whether the gap is direct is judged in the zone of the magnetic cell, which is twice as large as the crystal's primitive cell and folds its bands.", "Excitations within a partly filled d shell can absorb light far below this gap.", "The remaining notes are on the crystal's structure and ground state.", "r²SCAN+U can choose the wrong magnetic order, or give one to a crystal that really has none."], "values": {"band_gap_eV": 3.18, "gap_type": "indirect, but nearly direct", "least_direct_gap_eV": 3.21, "sizes_of_the_largest_moments_within_atomic_spheres_μB": {"V": 1.52}}, "measured": ["Measured: ordered moment 0.8 μB (for V, 2 K, neutron powder diffraction)."], "structure": {"cell": {"a": 5.25, "b": 7.81, "c": 6.294}, "sites": [["V", "4a", 0, 0, 0], ["P", "4c", 0, 0.3505, 0.25], ["O", "8f", 0, 0.2439, 0.0482], ["O", "8g", 0.2432, 0.4659, 0.25]], "relaxed_in": "r²SCAN+U (U = 1 eV on V)", "starting_structure": "a measured one from the Crystallography Open Database"}, "ground_state": {"method": "r²SCAN+U", "program": "dft", "energy_above_hull_meV_per_atom": 0, "band_gap_eV": 1.5, "magnetic_order": "antiferromagnetic"}, "run_times": {"this_property": ["HSE06 single point with band energies (24 atoms, 36 k-points, bands at 1 k-point, spin-polarised): 2.9 min on 16 vCPUs (AMD EPYC)."]}}